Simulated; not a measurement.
{"formula": "TlCdCl3", "space_group": "Pnma", "property": "Seebeck coefficient against doping and temperature", "of": {"carriers": "electrons"}, "method": {"name": "Boltzmann equation at a constant relaxation time, on HSE06's bands with spin–orbit coupling, as our own script fitted them to its levels and r²SCAN's", "program": "The DFT code and BoltzTraP2 26.3.1", "known_error": "In our only tests with gaps over 1 eV in r²SCAN, on three oxides and TiCoSb, whose gaps reach 2.2 eV, it fell short of all 14 measured coefficients, typically by a third. Our checks add no k-points between the lines that a note describes, so a value can occasionally be off by several times what they show, above all where many bands cross near an edge, as in a supercell."}, "notes": ["Each mass is that of one parabolic band with as many electrons and the same conductivity or Seebeck coefficient.", "While one sign of carrier conducts, the coefficient depends on how the relaxation time changes with energy, and not on its length. The second set of values has scattering in proportion to the density of states, which in doped crystals missed measurements by more, nearly always falling short, and sometimes had the wrong sign.", "The highest power factor is sought among the dopings of 10¹⁷ to 10²¹ per cm³ that give the coefficient the carriers' own sign, and leave the Fermi level within 0.5 eV of the gap.", "Doping only moves the Fermi level in the static crystal's bands, which is crude at 10²¹ per cm³. Phonon drag and polarons are left out, and whether the crystal can be so doped or so heated isn't calculated.", "The remaining notes are on the crystal's structure and ground state.", "Without spin–orbit coupling, the gap in r²SCAN+rVV10 of a halide of Tl or Pb is typically about 10% too narrow.", "With spin–orbit coupling a gap in r²SCAN+rVV10 is usually too narrow, so it needn't be nearer the real one than the gap without."], "caution": "Some of these results are doubtful; see the notes after them.", "structure": {"cell": {"a": 8.857, "b": 3.942, "c": 14.735}, "sites": [["Tl", "4c", 0.0702, 0.25, 0.176], ["Cd", "4c", 0.3323, 0.25, 0.9431], ["Cl", "4c", 0.2096, 0.25, 0.7876], ["Cl", "4c", 0.3341, 0.25, 0.5048], ["Cl", "4c", 0.4751, 0.25, 0.103]], "relaxed_in": "r²SCAN+rVV10", "starting_structure": "a calculated one from the Materials Project"}, "values": {"net_doping_per_cm3": [1e+18, 1e+19, 1e+20, 1e+21], "seebeck_coefficient_microvolt_per_K": {"300 K": [-537, -339, -143, -22], "600 K": [-597, -399, -201, -48], "900 K": [-635, -436, -239, -73]}, "seebeck_coefficient_with_scattering_by_density_of_states_microvolt_per_K": {"300 K": [-529, -332, -138, -15], "600 K": [-589, -391, -193, -18], "900 K": [-620, -422, -223, -29]}, "seebeck_coefficient_by_axis_microvolt_per_K": {"a": {"300 K": [-536, -338, -142, -24], "600 K": [-596, -398, -201, -44], "900 K": [-632, -434, -236, -59]}, "b": {"300 K": [-539, -340, -144, -21], "600 K": [-598, -400, -202, -48], "900 K": [-636, -437, -240, -77]}, "c": {"300 K": [null, null, null, null], "600 K": [null, null, null, -162], "900 K": [null, null, null, -197]}}, "conductivity_over_relaxation_time_1e18_per_ohm_m_s": {"300 K": [0.04, 0.4, 4.0, 33], "600 K": [0.039, 0.39, 3.8, 32], "900 K": [0.037, 0.37, 3.7, 31]}, "conductivity_over_relaxation_time_by_axis_1e18_per_ohm_m_s": {"a": {"300 K": [0.045, 0.45, 4.4, 36], "600 K": [0.043, 0.43, 4.2, 35], "900 K": [0.041, 0.41, 4.0, 33]}, "b": {"300 K": [0.074, 0.74, 7.4, 61], "600 K": [0.072, 0.72, 7.1, 61], "900 K": [0.069, 0.69, 6.9, 60]}, "c": {"300 K": [null, null, null, null], "600 K": [null, null, null, 1.4], "900 K": [null, null, null, 1.9]}}, "fermi_level_above_the_conduction_band_bottom_eV": {"300 K": [-0.1, -0.04, 0.04, 0.33], "600 K": [-0.25, -0.13, 0.01, 0.33], "900 K": [-0.41, -0.23, -0.04, 0.31]}, "conductivity_mass_in_electron_masses": {"300 K": [0.71, 0.71, 0.71, 0.86], "600 K": [0.73, 0.73, 0.74, 0.87], "900 K": [0.76, 0.76, 0.77, 0.89]}, "seebeck_mass_in_electron_masses": {"300 K": [1.4, 1.4, 1.2, 0.75], "600 K": [1.1, 1.1, 1.0, 0.81], "900 K": [0.99, 0.99, 0.96, 0.84]}, "highest_power_factor_over_relaxation_time_1e10_W_per_m_K2_s": {"300 K": 8.3, "600 K": 16, "900 K": 24}, "doping_at_that_power_factor_per_cm3": {"300 K": 7e+19, "600 K": 1e+20, "900 K": 2e+20}, "seebeck_coefficient_at_that_power_factor_microvolt_per_K": {"300 K": -169, "600 K": -169, "900 K": -168}, "gap_of_these_bands_eV": 3.75}, "ground_state": {"method": "r²SCAN+rVV10", "program": "dft", "energy_above_hull_meV_per_atom": 0, "magnetic_order": "none"}, "notes_on_the_results": {"notes": ["The bands are r²SCAN's, corrected by a fit to HSE06's own levels at 36 k-points. Near the edges the fit misses a point that is left out of it by about 1 meV, on average.", "The bands have a gap of 3.75 eV, against a gap of 3.26 eV in r²SCAN with spin–orbit coupling.", "The sums count the calculated bands' states within 1.2 eV of the band edges, with BoltzTraP2's limit on the Fermi function's argument (fd._FD_XMAX) set to 60. For the second set, our script finds the mean squared velocity at each energy in bins of 0.005 meV, on up to eight randomly shifted k-meshes.", "BoltzTraP2 interpolated the bands from 636 k-points that symmetry leaves distinct, and misses further points near the edges by about 2 meV. The crystal's lattice planes lie up to 14.7 Å apart, so each k-point near a band edge was put on a line of 16 across the zone, at right angles to those planes. As a check, the sums were repeated with lines of half as many, and with a Fourier series that is smoother from one line to the next, each time with other random shifts. That changes the given tables of Seebeck coefficients and conductivities by 4% or less, with a coefficient's size taken as at least 86 μV/K and at most 500. Any that it changes by over 5%, or doesn't give, is null, as is an axis's coefficient wherever its conductivity is. So is any mass or power factor that rests on one, or itself changes by over 10%, or whose best doping isn't settled. The values along an axis are null wherever it conducts under 2% as well as the best, since the fit's errors of a few meV can exceed the bands' own dispersion along it.", "The values without an axis are for grains of all orientations side by side. It can conduct under 5% as well along c as it does at best, so the coefficient there is of little use."]}, "run_times": {"this_property": ["r²SCAN single point, 2 runs (20 atoms): 19 s (20 k-points) and 37 s (84 k-points) on 4 vCPUs (AMD EPYC).", "r²SCAN single point with band energies, 6 runs (20 atoms, 20 k-points): from 9 s (bands at 18 k-points) to 15 s (bands at 45 k-points) on 16 vCPUs (AMD EPYC), summing to 67 s.", "r²SCAN+SOC single point with band energies, 8 runs (20 atoms, 20 k-points): from 20 s (bands at 6 k-points) to 94 s (bands at 43 k-points) on 16 vCPUs (Intel Xeon), summing to 8.5 min.", "Gaussian-process model of a hybrid's correction to the bands, 3 runs: 1 to 2 s each on 4 vCPUs (AMD EPYC), summing to 5 s.", "HSE06+SOC single point with band energies, 5 runs (20 atoms, 10 k-points, bands at 6 k-points, light settings): 61 s to 3.5 min each on 32 vCPUs, summing to 12 min.", "r²SCAN+SOC single point with band energies, 7 runs (20 atoms, 20 k-points): from 71 s (bands at 62 k-points) to 4.1 min (bands at 63 k-points) on 16 vCPUs (Intel Xeon), summing to 18 min.", "BoltzTraP2, band interpolation and Boltzmann transport, 3 runs (20 atoms, 10 bands): from 17 s to 19 s (both of those: 636 irreducible k-points) on 4 vCPUs (Intel Xeon), summing to 54 s.", "Together these used 14 vCPU-hours."]}}